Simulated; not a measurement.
{"material": "AlN with In on 16.7% of the cation sites, as a (0001) film at -1% biaxial strain", "wanted": "its permittivity, stiffness and piezoelectric constants", "series": ["AlN with 8 X on cation sites, in a cell of 48 formula units, as a film at -1% strain: the element X changes", "AlN with n In on cation sites, in a cell of 48 formula units, as a film at -1% strain: the number n changes", "AlN with 8 In on cation sites, in a cell of 48 formula units, as a film: the strain changes"], "method": "Plane-wave PAW DFT in our DFT code, at 0 K, in a neutral periodic cell of 48 formula units, Al40In8N48, with a smooth cutoff centred at 570 eV (510 in HSE06). Structures were searched with the learned potential PET-MAD, and relaxed on the forces of r²SCAN+rVV10. The cations are in one fixed quasi-random arrangement. The film is a bulk cell with no surfaces, whose plane is held at this strain from the same composition's stress-free wurtzite phase (positive is tensile). Its height is free. Values in r²SCAN, PBEsol and LDA are each relaxed again in that functional, on its own lattice. Gaps are between the last filled and the first empty level on four k-points that include Γ, after a search for lower electronic states, and HSE06's are on the r²SCAN+rVV10 structures. Optical permittivities and Born charges are by perturbation theory, on k-points that our DFT code refines. The ions' harmonic response, the stiffness and the Berry phases are by finite differences on the k-point (¼, ¼, ¼).", "definitions": "Permittivities are relative and at fixed strain, stiffnesses are at fixed field, and piezoelectric constants are the proper ones. All are those of one domain, with no part from moving walls, hopping defects or a change of phase. Axis 3 is c, from a cation to the anion that it bonds along c, and the tensors are averaged about it. d33f = e33/C33 and e31f = e31 − e33·C13/C33 are a clamped film's, kt² = e33²/(e33² + ε₀·ε33·C33), and the sound speed is the longitudinal one at open circuit. Stiffnesses are the slopes of the stress in the strained state, and C13 is that of σ3. The effective polar frequency is that at which one vibration with all the Born charges' strength would give the ions' part of the permittivity. The shifts are means along axis 3, for a field or a strain along it, and linearity is tested only there. Coordinations are Hoppe's effective ones.", "known_errors": ["Mean errors of r²SCAN+rVV10 against measurements at room temperature, with marks that were set beforehand: undoped wurtzites' stiffness, 5% on 15 values (mark 10%); undoped wurtzites' piezoelectric constants, 17% on 6 values (mark 20%); undoped wurtzites' static permittivity, 8% on 5 values (mark 15%); AlScN's stiffness, 5% on 14 values (mark 10%) and 8% on 6 changes with doping (mark 50%); AlScN's piezoelectric constants e, 10% on 11 values (mark 20%) and 22% on 2 changes with doping (mark 50%); AlScN's piezoelectric constants d, 13% on 7 values (mark 30%); d33 in wurtzite alloys other than AlScN, 57% on 4 values (mark 30%), which misses; their gain in d33, 37% on 6 changes with doping (mark 50%); AlN alloys' coupling, 36% on 7 values (mark 30%) and 65% on 2 changes with doping (mark 50%), which misses; AlN alloys' sound speed, 6% on 5 values (mark 7%) and 20% on 3 changes with doping (mark 50%); AlN alloys' static permittivity, 19% on 8 values (mark 20%); wurtzites' optical permittivity, 12% on 11 values (mark 10%) and 37% on 5 changes with doping (mark 50%), which misses.", "For AlN and its alloys alone, the sizes were off by these amounts: static permittivity −35 to +15% (9 values); constants e −13 to +24% (14 values); constants d −22 to +28% (9 values); coupling −4 to +94% (7 values); stiffness −16 to +14% (19 values); optical permittivity −6 to −3% (3 values).", "Most alloys' measured values are films' or resonators', and laboratories differ by up to about half, so that error may not all be the method's. Strained films, GaN's piezoelectric constants and hosts other than AlN, GaN and ZnO weren't checked against measurements.", "Against denser k-meshes, in three alloys, the semilocal permittivities, stiffnesses and e33 moved by 0.2% at most, and the shears' e by under 2%.", "In 8 polar cells VASP, along our DFT code's patterns of shifts, differed on average by 12.6% in the ions' part of ε33, 1.2% in e33 and 0.3% in C33.", "In 12 nitride alloys, the standard deviation between two or three quasi-random arrangements was 0 to 8% in e33, 1 to 12% in d33f and 0 to 5% in ε33."], "phases": {"wurtzite": {"static_permittivity_33": {"r²SCAN+rVV10": 9.59, "r²SCAN": 9.64, "PBEsol": 10.22, "LDA": 9.91}, "static_permittivity_11": {"r²SCAN+rVV10": 8.23, "r²SCAN": 8.25, "PBEsol": 8.77, "LDA": 8.54}, "optical_permittivity_33": {"r²SCAN+rVV10": 4.79, "r²SCAN": 4.77, "PBEsol": 5.22, "LDA": 5.1}, "optical_permittivity_11": {"r²SCAN+rVV10": 4.55, "r²SCAN": 4.54, "PBEsol": 4.95, "LDA": 4.84}, "e33_C_per_m2": {"r²SCAN+rVV10": 1.21, "r²SCAN": 1.16, "PBEsol": 1.23, "LDA": 1.29}, "e31_C_per_m2": {"r²SCAN+rVV10": -0.66, "r²SCAN": -0.64, "PBEsol": -0.67, "LDA": -0.7}, "e15_C_per_m2": {"r²SCAN+rVV10": -0.42, "r²SCAN": -0.41, "PBEsol": -0.44, "LDA": -0.46}, "d33f_pm_per_V": {"r²SCAN+rVV10": 3.12, "r²SCAN": 3.02, "PBEsol": 3.4, "LDA": 3.38}, "e31f_C_per_m2": {"r²SCAN+rVV10": -1.0, "r²SCAN": -0.96, "PBEsol": -1.04, "LDA": -1.08}, "thickness_coupling_kt2_percent": {"r²SCAN+rVV10": 4.2, "r²SCAN": 3.9, "PBEsol": 4.4, "LDA": 4.7}, "C33_GPa": {"r²SCAN+rVV10": 386, "r²SCAN": 384, "PBEsol": 362, "LDA": 381}, "C11_GPa": {"r²SCAN+rVV10": 381, "r²SCAN": 380, "PBEsol": 355, "LDA": 373}, "C12_GPa": {"r²SCAN+rVV10": 149, "r²SCAN": 146, "PBEsol": 143, "LDA": 151}, "C13_GPa": {"r²SCAN+rVV10": 109, "r²SCAN": 106, "PBEsol": 106, "LDA": 112}, "C44_GPa": {"r²SCAN+rVV10": 101, "r²SCAN": 102, "PBEsol": 92, "LDA": 96}, "sound_speed_along_c_km_per_s": {"r²SCAN+rVV10": 9.78, "r²SCAN": 9.76, "PBEsol": 9.51, "LDA": 9.65}, "gap_eV": {"r²SCAN+rVV10": 3.46, "r²SCAN": 3.47, "PBEsol": 2.88, "LDA": 3.09, "HSE06": 4.26}, "lattice_constants_A": {"r²SCAN+rVV10": [3.14, 5.13], "r²SCAN": [3.145, 5.137], "PBEsol": [3.147, 5.143], "LDA": [3.122, 5.104]}, "what_explains_them_in_r²SCAN+rVV10": {"c_over_a": 1.634, "mean_u": 0.3777, "least_and_most_buckling_of_a_column_A": [0.42, 0.71], "volume_per_cation_site_A3": 21.91, "density_g_per_cm3": 4.216, "by_element": {"Al": {"coordination": 4.0, "bond_A": 1.89, "bader_charge_e": 2.5, "born_charge_11_33_e": [2.55, 2.68], "shift_against_N_pm_per_MV_per_cm": 0.2, "shift_against_N_pm_per_percent_of_strain": 0.74}, "In": {"coordination": 4.0, "bond_A": 2.105, "bader_charge_e": 1.55, "born_charge_11_33_e": [2.64, 2.85], "shift_against_N_pm_per_MV_per_cm": 0.27, "shift_against_N_pm_per_percent_of_strain": 1.6}, "N": {"coordination": 3.8, "bond_A": 1.908, "bader_charge_e": -2.34, "born_charge_11_33_e": [-2.57, -2.71]}}, "mean_stress_in_the_plane_GPa": -4.6, "effective_polar_frequency_11_33_per_cm": [646, 596], "ions'_part_of_the_permittivity_33": {"linear": 4.81, "between fields of ±1 MV/cm": 4.81}, "with_the_ions_clamped": {"e33_C_per_m2": -0.57, "C33_GPa": 469}, "ions'_part_of_e33_C_per_m2": {"linear": 1.77, "between strains of ±0.5%": 1.78}}}}, "changes": {"from": "AlN with In on 16.7% of the cation sites, as a (0001) film at 0% biaxial strain", "the wurtzite phase's static permittivity along c": {"r²SCAN+rVV10": -0.19, "r²SCAN": -0.18, "PBEsol": -0.21, "LDA": -0.21, "methods_agree_on_the_sign": "yes"}, "the wurtzite phase's e33, in C/m²": {"r²SCAN+rVV10": -0.16, "r²SCAN": -0.16, "PBEsol": -0.17, "LDA": -0.16, "methods_agree_on_the_sign": "yes"}, "the wurtzite phase's d33 with its plane clamped, in pm/V": {"r²SCAN+rVV10": -0.68, "r²SCAN": -0.66, "PBEsol": -0.75, "LDA": -0.72, "methods_agree_on_the_sign": "yes"}, "the wurtzite phase's thickness coupling kt², in %": {"r²SCAN+rVV10": -1.5, "r²SCAN": -1.4, "PBEsol": -1.5, "LDA": -1.5, "methods_agree_on_the_sign": "yes"}, "the wurtzite phase's C33, in GPa": {"r²SCAN+rVV10": 25, "r²SCAN": 25, "PBEsol": 25, "LDA": 26, "methods_agree_on_the_sign": "yes"}}, "r²SCAN+rVV10_structure_of_the_wurtzite_phase": {"cell_A": [[9.421, 0.0, 0.0], [0.0, 10.878, 0.0], [0.0, 0.0, 10.261]], "fractional_positions": {"Al": "0.0018 0.0006 0.9987; 0.1642 0.2479 0.9986; 0.9992 0.1631 0.2475; 0.1621 0.4109 0.2462; 0.9956 0.0006 0.4988; 0.1601 0.2501 0.4978; 0.9986 0.1661 0.7486; 0.1592 0.4106 0.7541; 0.0032 0.5019 0.9954; 0.1613 0.7526 0.0015; 0.0021 0.6711 0.2484; 0.1615 0.9214 0.2451; 0.9975 0.5006 0.5048; 0.1568 0.7551 0.4999; 0.9974 0.6672 0.7495; 0.1592 0.9205 0.7540; 0.3299 0.9996 0.9992; 0.4995 0.2497 0.0039; 0.3305 0.1695 0.2449; 0.5026 0.4068 0.2468; 0.5042 0.2465 0.4943; 0.3303 0.1639 0.7526; 0.3293 0.4943 0.0074; 0.4997 0.7508 0.9977; 0.5004 0.9236 0.2518; 0.5071 0.7546 0.5072; 0.5020 0.9202 0.7510; 0.8344 0.2513 0.9943; 0.6691 0.1636 0.2536; 0.6727 0.9988 0.4995; 0.8343 0.2482 0.5042; 0.6685 0.1643 0.7449; 0.8378 0.4172 0.7505; 0.6668 0.5006 0.9971; 0.8396 0.7491 0.9953; 0.8392 0.9181 0.2529; 0.6722 0.4995 0.5074; 0.8361 0.7497 0.5047; 0.6736 0.6710 0.7510; 0.8378 0.9161 0.7455", "In": "0.3305 0.0018 0.4995; 0.5037 0.4077 0.7542; 0.3311 0.6692 0.2470; 0.3314 0.4958 0.4929; 0.3290 0.6726 0.7544; 0.6690 0.0005 0.0007; 0.8383 0.4139 0.2518; 0.6695 0.6710 0.2528", "N": "0.9986 0.0024 0.1850; 0.1617 0.2471 0.1846; 0.9968 0.1648 0.4368; 0.1436 0.4090 0.4296; 0.9989 0.0037 0.6854; 0.1646 0.2469 0.6874; 0.9994 0.1657 0.9352; 0.1652 0.4129 0.9400; 0.0164 0.5109 0.1795; 0.1511 0.7621 0.1830; 0.9978 0.6640 0.4373; 0.1476 0.9131 0.4288; 0.0017 0.5007 0.6914; 0.1463 0.7624 0.6839; 0.0027 0.6653 0.9342; 0.1651 0.9174 0.9399; 0.3316 0.0030 0.1901; 0.5031 0.2417 0.1893; 0.3307 0.1856 0.4291; 0.5218 0.4093 0.4334; 0.3295 0.9975 0.7060; 0.4980 0.2280 0.6778; 0.3332 0.1676 0.9407; 0.4977 0.4162 0.9583; 0.3328 0.4803 0.1932; 0.5018 0.7711 0.1764; 0.3332 0.6873 0.4558; 0.5162 0.9122 0.4353; 0.3165 0.4902 0.6960; 0.5165 0.7592 0.6896; 0.3298 0.6634 0.9637; 0.4849 0.9109 0.9325; 0.6706 0.9994 0.2068; 0.8332 0.2329 0.1794; 0.6713 0.1647 0.4401; 0.8344 0.4148 0.4584; 0.6707 0.9989 0.6892; 0.8338 0.2505 0.6903; 0.6649 0.1834 0.9285; 0.8359 0.4187 0.9390; 0.6535 0.4933 0.1775; 0.8497 0.7597 0.1802; 0.6689 0.6652 0.4585; 0.8351 0.9134 0.4407; 0.6815 0.5077 0.6907; 0.8365 0.7513 0.6893; 0.6683 0.6682 0.9388; 0.8505 0.9097 0.9291"}}, "run_times": ["one phase's search with PET-MAD, and its r²SCAN+rVV10 relaxations in our DFT code (96 atoms): 136 s on 4 vCPUs (AMD EPYC).", "one phase's search with PET-MAD, and its r²SCAN+rVV10 relaxations in our DFT code (96 atoms): 100 s on 8 vCPUs (AMD EPYC).", "one phase's r²SCAN+rVV10 relaxations in our DFT code as a clamped film, with starts and steps from PET-MAD (96 atoms): 173 s on 8 vCPUs (AMD EPYC).", "r²SCAN+rVV10 relaxations and responses to fields and strains, for 1 phase, in our DFT code (96 atoms): 53 s on one H200.", "the phases relaxed again in r²SCAN, in our DFT code, with steps from PET-MAD (96 atoms): 84 s on 8 vCPUs (AMD EPYC).", "r²SCAN relaxations and responses to fields and strains, for 1 phase, in our DFT code (96 atoms): 34 s on one H200.", "the phases relaxed again in PBEsol, in our DFT code, with steps from PET-MAD (96 atoms): 67 s on 8 vCPUs (AMD EPYC).", "PBEsol relaxations and responses to fields and strains, for 1 phase, in our DFT code (96 atoms): 28 s on one H200.", "the phases relaxed again in LDA, in our DFT code, with steps from PET-MAD (96 atoms): 84 s on 8 vCPUs (AMD EPYC).", "LDA relaxations and responses to fields and strains, for 1 phase, in our DFT code (96 atoms): 23 s on one H200.", "HSE06 single points in our DFT code, with a search for lower electronic states (96 atoms): 10 s on one H200."]}